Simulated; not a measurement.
{"property": "hyperfine couplings of a paramagnetic defect, as ESR and ENDOR would see them", "host": "θ-Al₂O₃", "formula": "Al2O3", "defect": "Hf on a site of Al next to Mg on a site of Al", "symbol": "Hf_Al–Mg_Al", "charge": -1, "spin_S": "1/2", "lies_on": "site 2 of Al's 2 kinds (6 O at a mean 1.93 Å in the crystal) and site 2 of Al's 2 kinds (6 O at a mean 1.93 Å in the crystal)", "method": "Every coupling is calculated by DFT, and not measured, in the plane-wave PAW program VASP 6.6.1 (a patched build), with the tensors as in Szász, Hornos, Marsman and Gali (Phys. Rev. B 88, 075202). Each is under its method's name: the screened hybrid HSE06; DD-PBE0, an unscreened hybrid with a share of 1/ε∞ = 0.332 of exact exchange (with ε∞ from r²SCAN in our DFT code); the meta-GGA r²SCAN; or the GGA PBEsol. With less exact exchange a trapped carrier tends to spread further. The cell has 190 sites, on r²SCAN's lattice from our DFT code, with the Γ point alone, a cutoff of 405 eV and the PAW files Al_GW, Hf_sv, Mg_pv and O. The starting structure and the spin came from an earlier search over sites, shapes and spins, in r²SCAN and HSE06 in our DFT code. HSE06 relaxed it at that spin, aiming at forces under 0.05 eV/Å. Each method was then made self-consistent at that one structure and spin, from HSE06's orbitals. The contact term includes VASP's perturbative term for the core's polarisation at O, which VASP finds with a GGA's potential in every method. It leaves out the frozen core's polarisation at Al, Hf and Mg. No quadrupole coupling is given for Hf, as the field gradient there depends too much on the PAW file or on spin–orbit coupling. The calculation is scalar-relativistic, with no spin–orbit coupling, and so has no g shift and no orbital term. It has no vibrations either. Nuclear spins, moments and abundances are from EasySpin's table, after Stone (IAEA INDC(NDS)-0658 and 0650).", "lab_check": "Couplings of a host's own d metal, or of a guest like it, with spin in its d shell are hardly checked, and may be as poor as those of other transition metals. For transition-metal guests' own nuclei, the method missed its check against 28 measured couplings: HSE06's median error in a coupling's size was 39%, with 8 within 30%. DD-PBE0's was 39%, r²SCAN's 51% and PBEsol's 48%. Even the 16 d³ and d⁵ ions of V to Fe, which have little orbital moment, were all too small in size in HSE06, by 30 to 57%. The 5 d⁷ and d⁸ ions of Co, Ni and Cu, whose orbital term is left out, were all too large, by 15 to 216%. For nuclei other than transition-metal guests' own, the method passed its check against 73 measured couplings of 45 centres: HSE06's median error in a coupling's size was 7%, with 65 within 30%. DD-PBE0's was 7%, r²SCAN's 10% and PBEsol's 19%. HSE06's median error in 16 measured quadrupole couplings' sizes was 8%, and 58 of 71 centres had the point group of their source's model. Signs weren't checked, and many of the measured values were read from abstracts or from others' tables. Another 8 measured centres have no finished calculation.", "known_error": "In tests in HSE06 on a few centres, the largest coupling of the atom with the most spin changed by up to 7% in a cell twice as large (5 centres, in SiC, AlN, Si₃N₄ and HfO₂), by up to 3% with a higher cutoff and finer grids (9 centres), and by under 1% when relaxed further (10). In the first two of those tests, weaker couplings changed by up to 11% and 6%. All of those were at the Γ point. For five more centres in smaller cells of InGaZnO₄, In₂O₃ and ZnO, three of them at a mean-value point, the higher cutoff and finer grids changed none by over 4%. In narrower gaps the spin reaches further, and the errors are larger: for Se⁺ in Si, in PBEsol, 512 sites on a mesh changed the nearest Si's coupling by about 20%, and a weaker one by over a factor of two. Each PAW file was tested on a few small radicals or free ions, against all-electron X2C in PySCF in the same functional, with the coupling's operator by our own code. Each isotope below has VASP's error in a for the worst test with s-like spin, and for the worst with pure p or d spin, whose a comes from polarisation alone, where there was such a test. Those errors are percentages of the all-electron HSE06 value, and a positive one lies on the side away from zero. With p or d spin, much of r²SCAN's and PBEsol's difference from HSE06 in a is this error in the core's treatment, so b and the atoms' spins compare the functionals more fairly. The field gradients weren't tested in that way. Quadrupole couplings of B, Zn, Ga, Ge and In may be somewhat off. Searching 61 defects again, with three times the random moves, found a lower state at 7 of their 183 stable charges (4%).", "definitions": "Couplings are for H = S·A·I, with the state's whole spin S, and include the sign of the isotope's magnetic moment. The isotropic part a is the contact term. The axial part b is half of the dipolar principal value of largest size, so an axial tensor has a + 2b along its axis and a − b across it. At g = 2, 28.0 MHz splits a line by 1 mT. Vzz is the electric field gradient's principal value of largest size, and η is |Vxx − Vyy|/|Vzz|. In the methods other than HSE06, b and Vzz are from the principal values whose axes lie nearest to HSE06's. An atom's spin is the net spin, in electrons, of all the space that is nearer to it than to any other atom, so a vacancy's is shared among its neighbours. The parts by angular momentum are those within its PAW sphere, which misses much of a diffuse orbital and can take in some of a neighbour's. Places are in Å from the defect's middle. They and the axes are in the Cartesian frame of the primitive cell below. A small v is a vacancy.", "notes": ["Spin lies in the d shell of Hf. Except in high-spin d⁵ and octahedral d³, the missing orbital term can change its couplings by up to a factor of three, or even their sign.", "The quadrupole coupling of Al may be somewhat too small, through its PAW file."], "structure_in_HSE06": {"in_words": "One Hf lies on a 6-fold site of Al, with 6 O at 2.05 to 2.26 Å. One Mg lies on a 6-fold site of Al, with 6 O at 1.97 to 2.19 Å. Those two atoms are 3.15 Å apart.", "atoms_as_element_x_y_z_spin": ["Hf 0.81 0.74 1.13 0.42", "Mg -0.81 -0.74 -1.13 0.00", "O -2.75 -0.71 -1.46 0.00", "O -0.43 -2.32 -2.29 0.00", "O -0.42 0.89 -2.26 0.00", "O 0.51 -1.03 2.11 0.08", "O -1.07 0.87 0.32 0.00", "O 2.86 0.76 1.32 0.00", "O 0.55 2.53 2.10 0.08", "O 1.11 -0.83 -0.39 0.02", "O -0.95 -2.33 0.30 0.00", "O 1.03 2.34 -0.46 0.02"]}, "spin_on_all_atoms_by_element": {"HSE06": {"Al": 0.23, "Hf": 0.42, "Mg": 0.0, "O": 0.36}, "DD-PBE0": {"Al": 0.22, "Hf": 0.43, "Mg": 0.0, "O": 0.35}, "r²SCAN": {"Al": 0.23, "Hf": 0.41, "Mg": 0.0, "O": 0.37}, "PBEsol": {"Al": 0.26, "Hf": 0.35, "Mg": 0.0, "O": 0.39}}, "isotopes": {"¹⁷⁷Hf": {"I": "7/2", "γ/2π_MHz/T": 1.728, "Q_barn": 3.37, "natural_abundance_percent": 18.6, "tests_on_radicals": {"with pure d spin": "none", "with s-like spin": {"all_electron_a_in_HSE06_MHz": 511, "VASP's_error_percent": {"HSE06": 10, "r²SCAN": 10, "PBEsol": 12}}, "VASP's_error_in_b_in_HSE06_percent": -7}}, "²⁵Mg": {"I": "5/2", "γ/2π_MHz/T": -2.608, "Q_barn": 0.199, "natural_abundance_percent": 10.0, "tests_on_radicals": {"with s-like spin": {"all_electron_a_in_HSE06_MHz": -177, "VASP's_error_percent": {"HSE06": 0, "r²SCAN": -6, "PBEsol": 0}}, "VASP's_error_in_b_in_HSE06_percent": 1}}, "¹⁷O": {"I": "5/2", "γ/2π_MHz/T": -5.774, "Q_barn": -0.0256, "natural_abundance_percent": 0.038, "tests_on_radicals": {"with s-like spin": {"all_electron_a_in_HSE06_MHz": -275, "VASP's_error_percent": {"HSE06": 3, "r²SCAN": 15, "PBEsol": 6}}, "with pure p spin": {"all_electron_a_in_HSE06_MHz": -58.8, "VASP's_error_percent": {"HSE06": 5, "r²SCAN": 69, "PBEsol": 19}}, "VASP's_error_in_b_in_HSE06_percent": 2}}, "²⁷Al": {"I": "5/2", "γ/2π_MHz/T": 11.103, "Q_barn": 0.1466, "natural_abundance_percent": 100.0, "tests_on_radicals": {"with s-like spin": {"all_electron_a_in_HSE06_MHz": 640, "VASP's_error_percent": {"HSE06": -1, "r²SCAN": -5, "PBEsol": 0}}, "with pure p spin": {"all_electron_a_in_HSE06_MHz": -118, "VASP's_error_percent": {"HSE06": 4, "r²SCAN": 11, "PBEsol": -4}}, "VASP's_error_in_b_in_HSE06_percent": 0}}}, "about_the_shells": "No symmetry was imposed on the runs. The approximate point group has those of the crystal's operations that keep the nearby atoms within 0.07 Å (0.2 Å in a flexible network, if its bonds match), and the main spins and their couplings within 15%, in HSE06 or on a mesh if one was run. Spins and tensors are averaged over it, since the supercell and its k-point often have less symmetry than the defect. Where they split like nuclei by more than that, the group found is too low. A shell is the nuclei of one element that lie about as far from the defect's middle and whose principal values match within about 5% of the largest, by symmetry or by chance. Its values are their mean, and its place, neighbours and axis are those of one of them. Only the defect's own atoms, those with the most spin and the most strongly coupled are given, and none that lies nearly as close to the defect's image in the next cell. The values are for one frozen structure, whose spin can be gathered on fewer atoms than ESR finds. A real centre that hops or tunnels between like distortions shows their average, and one on another of the host's sites may differ.", "approximate_point_group": "C1", "shells": [{"nucleus": "¹⁷⁷Hf", "count": 1, "role": "the defect's own and the one with the most spin in HSE06", "place_Å": "0.81 0.74 1.13", "neighbours": "6 O at 2.05 to 2.26 Å", "spin_on_each_atom": {"HSE06": 0.416, "DD-PBE0": 0.426, "r²SCAN": 0.405, "PBEsol": 0.355}, "spin_in_its_sphere_in_HSE06": {"s": 0.008, "p": 0.006, "d": 0.326}, "isotropic_a_MHz": {"HSE06": 212, "DD-PBE0": 209, "r²SCAN": 209, "PBEsol": 220}, "axial_b_MHz": {"HSE06": -10.7, "DD-PBE0": -10.9, "r²SCAN": -8.84, "PBEsol": -10.1}, "principal_values_in_HSE06_MHz": [230, 215, 190], "axis_of_b_in_HSE06": "0.99 0.00 0.10"}, {"nucleus": "²⁵Mg", "count": 1, "role": "the defect's own", "place_Å": "-0.81 -0.74 -1.13", "from_the_nearest_atom_with_the_most_spin_Å": 3.15, "neighbours": "6 O at 1.97 to 2.19 Å", "spin_on_each_atom": {"HSE06": 0.0, "DD-PBE0": 0.0, "r²SCAN": 0.0, "PBEsol": 0.0}, "isotropic_a_MHz": {"HSE06": 0.09, "DD-PBE0": 0.08, "r²SCAN": 0.09, "PBEsol": -0.01}, "axial_b_MHz": {"HSE06": -0.08, "DD-PBE0": -0.08, "r²SCAN": -0.07, "PBEsol": -0.07}, "principal_values_in_HSE06_MHz": [0.17, 0.16, -0.07], "axis_of_b_in_HSE06": "0.50 0.44 0.75", "quadrupole_coupling_eQVzz/h_MHz": {"HSE06": 6.45, "DD-PBE0": 6.41, "r²SCAN": 6.46, "PBEsol": 6.04}, "η_in_HSE06": 0.45}, {"nucleus": "¹⁷O", "count": 1, "place_Å": "1.98 0.75 4.09", "from_the_nearest_atom_with_the_most_spin_Å": 3.18, "neighbours": "3 Al at 1.78 to 1.83 Å", "spin_on_each_atom": {"HSE06": 0.08, "DD-PBE0": 0.08, "r²SCAN": 0.083, "PBEsol": 0.078}, "spin_in_its_sphere_in_HSE06": {"s": 0.011, "p": 0.04}, "isotropic_a_MHz": {"HSE06": -101, "DD-PBE0": -99.2, "r²SCAN": -106, "PBEsol": -106}, "core's_part_of_a_in_HSE06_MHz": 5.65, "axial_b_MHz": {"HSE06": -9.39, "DD-PBE0": -9.52, "r²SCAN": -9.86, "PBEsol": -8.63}, "principal_values_in_HSE06_MHz": [-119, -91.8, -90.7], "axis_of_b_in_HSE06": "0.65 0.01 0.76", "quadrupole_coupling_eQVzz/h_MHz": {"HSE06": 3.52, "DD-PBE0": 3.55, "r²SCAN": 3.36, "PBEsol": 3.23}, "η_in_HSE06": 0.19}, {"nucleus": "²⁷Al", "count": 1, "place_Å": "0.89 -2.29 0.86", "from_the_nearest_atom_with_the_most_spin_Å": 3.04, "neighbours": "6 O at 1.82 to 1.94 Å", "spin_on_each_atom": {"HSE06": 0.011, "DD-PBE0": 0.01, "r²SCAN": 0.011, "PBEsol": 0.013}, "spin_in_its_sphere_in_HSE06": {"s": 0.007, "p": 0.003, "d": 0.002}, "isotropic_a_MHz": {"HSE06": 68.2, "DD-PBE0": 64.0, "r²SCAN": 70.2, "PBEsol": 84.9}, "axial_b_MHz": {"HSE06": 1.7, "DD-PBE0": 1.71, "r²SCAN": 1.71, "PBEsol": 1.55}, "principal_values_in_HSE06_MHz": [71.6, 66.8, 66.3], "axis_of_b_in_HSE06": "-0.16 0.86 0.49", "quadrupole_coupling_eQVzz/h_MHz": {"HSE06": -3.09, "DD-PBE0": -3.14, "r²SCAN": -2.93, "PBEsol": -2.82}, "η_in_HSE06": 0.94}, {"nucleus": "²⁷Al", "count": 1, "place_Å": "0.91 3.79 0.86", "from_the_nearest_atom_with_the_most_spin_Å": 3.06, "neighbours": "6 O at 1.80 to 1.98 Å", "spin_on_each_atom": {"HSE06": 0.01, "DD-PBE0": 0.01, "r²SCAN": 0.011, "PBEsol": 0.012}, "spin_in_its_sphere_in_HSE06": {"s": 0.007, "p": 0.003, "d": 0.001}, "isotropic_a_MHz": {"HSE06": 65.7, "DD-PBE0": 61.6, "r²SCAN": 67.8, "PBEsol": 82.8}, "axial_b_MHz": {"HSE06": 1.69, "DD-PBE0": 1.7, "r²SCAN": 1.7, "PBEsol": 1.51}, "principal_values_in_HSE06_MHz": [69.1, 64.2, 63.9], "axis_of_b_in_HSE06": "0.19 0.84 -0.51", "quadrupole_coupling_eQVzz/h_MHz": {"HSE06": -4.72, "DD-PBE0": -4.8, "r²SCAN": -4.52, "PBEsol": -4.38}, "η_in_HSE06": 0.88}, {"nucleus": "¹⁷O", "count": 1, "place_Å": "0.51 -1.03 2.11", "from_the_nearest_atom_with_the_most_spin_Å": 2.05, "neighbours": "2 Al at 1.75 to 1.82 Å and 1 Hf at 2.05 Å", "spin_on_each_atom": {"HSE06": 0.079, "DD-PBE0": 0.08, "r²SCAN": 0.08, "PBEsol": 0.074}, "spin_in_its_sphere_in_HSE06": {"s": 0.003, "p": 0.028}, "isotropic_a_MHz": {"HSE06": -31.3, "DD-PBE0": -30.9, "r²SCAN": -39.0, "PBEsol": -34.1}, "core's_part_of_a_in_HSE06_MHz": 4.81, "axial_b_MHz": {"HSE06": -8.42, "DD-PBE0": -8.54, "r²SCAN": -8.58, "PBEsol": -7.59}, "principal_values_in_HSE06_MHz": [-48.1, -23.2, -22.6], "axis_of_b_in_HSE06": "-0.11 0.60 0.79", "quadrupole_coupling_eQVzz/h_MHz": {"HSE06": -1.26, "DD-PBE0": -1.26, "r²SCAN": -1.14, "PBEsol": -1.2}, "η_in_HSE06": 0.32}, {"nucleus": "²⁷Al", "count": 1, "place_Å": "0.97 -0.67 3.77", "from_the_nearest_atom_with_the_most_spin_Å": 3.0, "neighbours": "4 O at 1.75 to 1.79 Å", "spin_on_each_atom": {"HSE06": 0.095, "DD-PBE0": 0.094, "r²SCAN": 0.095, "PBEsol": 0.093}, "spin_in_its_sphere_in_HSE06": {"s": 0.002, "p": 0.01, "d": 0.011}, "isotropic_a_MHz": {"HSE06": 17.0, "DD-PBE0": 12.9, "r²SCAN": 20.0, "PBEsol": 35.9}, "axial_b_MHz": {"HSE06": 6.12, "DD-PBE0": 6.0, "r²SCAN": 6.14, "PBEsol": 5.99}, "principal_values_in_HSE06_MHz": [29.3, 11.4, 10.4], "axis_of_b_in_HSE06": "-0.30 0.91 -0.30", "quadrupole_coupling_eQVzz/h_MHz": {"HSE06": -5.34, "DD-PBE0": -5.4, "r²SCAN": -5.05, "PBEsol": -5.14}, "η_in_HSE06": 0.81}, {"nucleus": "²⁷Al", "count": 1, "place_Å": "0.97 2.18 3.76", "from_the_nearest_atom_with_the_most_spin_Å": 3.01, "neighbours": "4 O at 1.75 to 1.80 Å", "spin_on_each_atom": {"HSE06": 0.093, "DD-PBE0": 0.092, "r²SCAN": 0.093, "PBEsol": 0.091}, "spin_in_its_sphere_in_HSE06": {"s": 0.002, "p": 0.01, "d": 0.011}, "isotropic_a_MHz": {"HSE06": 15.4, "DD-PBE0": 11.5, "r²SCAN": 18.3, "PBEsol": 33.5}, "axial_b_MHz": {"HSE06": 5.98, "DD-PBE0": 5.85, "r²SCAN": 5.98, "PBEsol": 5.85}, "principal_values_in_HSE06_MHz": [27.4, 9.88, 8.97], "axis_of_b_in_HSE06": "0.31 0.91 0.29", "quadrupole_coupling_eQVzz/h_MHz": {"HSE06": -5.63, "DD-PBE0": -5.69, "r²SCAN": -5.35, "PBEsol": -5.46}, "η_in_HSE06": 0.78}], "agreement_between_methods": {"about": "Each is against HSE06. The overlap is 1 − Σ|s − s′|/Σ(|s| + |s′|) over all atoms, and is 1 where their spins are the same. The counts and the mean are over the shells above that have a principal value of 5 MHz or more in HSE06, and the mean is of the changes' sizes, in the principal value whose axis lies nearest to that of HSE06's largest.", "DD-PBE0": {"overlap_of_the_atoms'_spins": 0.99, "shells_with_the_same_sign_of_a": "7 of 7", "same_strongest_shell": true, "mean_change_in_the_largest_principal_value_percent": 6}, "r²SCAN": {"overlap_of_the_atoms'_spins": 0.98, "shells_with_the_same_sign_of_a": "7 of 7", "same_strongest_shell": true, "mean_change_in_the_largest_principal_value_percent": 7}, "PBEsol": {"overlap_of_the_atoms'_spins": 0.92, "shells_with_the_same_sign_of_a": "7 of 7", "same_strongest_shell": true, "mean_change_in_the_largest_principal_value_percent": 26}}, "host_crystal": {"space_group": "C2/m", "primitive_cell_Å": ["0.0000 2.9100 0.0000", "-1.3533 0.0000 5.4554", "5.9045 -1.4550 -0.0128"], "supercell_matrix": [[4, -1, 0], [1, -1, -2], [3, 2, 1]], "nearest_image_Å": 12.9}, "run_times": ["a rough start in PBEsol or PBEsol+U, an HSE06 relaxation, and the couplings in HSE06 and then in the three other methods, in VASP (190 atoms): 6,167 s on 16 vCPUs (AMD EPYC)."]}